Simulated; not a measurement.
{"formula": "La3NiAlS7", "space_group": "P6_3", "property": "surface energy and band edges", "of": {"face": "(2 0 -2 1)", "terminations": ["NiS3, with S at 0.27 Å and S at 0.44 Å beneath it as cut", "S, with S at 0.43 Å and S at 0.57 Å beneath it as cut"]}, "method": {"name": "r²SCAN on a slab", "program": "dft"}, "notes": ["Those differ slightly, which adds to the error of any difference between the runs, and can by itself fail a check.", "The cut parts a slightly buckled plane of atoms, and a face that ends in the whole plane can have very different values.", "The slab's two sides differ, so its energy and stress are their means, and any pair of numbers is in the order of the terminations.", "The slab is bare and stoichiometric. A learned potential (PET-OMat) chose its cut.", "The remaining notes are on the crystal's structure and ground state.", "r²SCAN can choose the wrong magnetic order, or give one to a crystal that really has none."], "caution": "Some of these results are doubtful; see the notes after them.", "values": {"mean_surface_energy_J_per_m2": null, "ionisation_energy_eV": null, "electron_affinity_eV": null}, "structure": {"cell": {"a": 10.134, "c": 6.13}, "sites": [["La", "6c", 0.1439, 0.3736, 0], ["Ni", "2a", 0, 0, 0.3053], ["Al", "2b", "1/3", "2/3", 0.4229], ["S", "2b", "1/3", "2/3", 0.7846], ["S", "6c", 0.0875, 0.2227, 0.5644], ["S", "6c", 0.0999, 0.579, 0.2793]], "relaxed_in": "r²SCAN", "starting_structure": "a calculated one from the Materials Project", "slab": {"atoms": 120, "thickness_A": 17.8, "surface_cell": {"a": 10.13, "b": 15.91, "gamma": 71.4}}}, "ground_state": {"method": "r²SCAN", "program": "dft", "energy_above_hull_meV_per_atom": 0, "magnetic_order": "antiferromagnetic"}, "notes_on_the_results": {"notes": ["As cut, the slab has an electric field inside, from a polar cut or from charge that passes between its sides, and it wasn't relaxed. Another termination of this face needn't have one. Such a field tilts a slab's levels, and makes its energy depend on its thickness. So its figures are unreliable, and none is given as a value.", "The cut breaks 10.5 La–S (2.89 to 3.06 Å), 2.0 Ni–S (2.46 to 2.53 Å) and 0.7 Al–S (2.25 Å) bonds per nm², besides 2.6 La–S (3.71 Å) contacts, for the two new faces together.", "The remaining notes are on the crystal's structure and ground state.", "Without a U, the gap in r²SCAN of a compound with moments on an open d shell can be several times too narrow."], "on_the_method": {"known_error": "None applies, since it gives no value."}}, "run_times": {"this_property": ["The learned potential PET-OMat, first guess at the structure, which DFT may not use (24 atoms): 16 s on 4 vCPUs (AMD EPYC).", "The learned potential PET-OMat, screening and relaxations of candidate slabs, 6 runs: from 70 s (at most 96 atoms, 1 face) to 6.9 min (at most 96 atoms, 12 faces) on 16 vCPUs, summing to 17 min.", "r²SCAN single point, 26 runs (spin-polarised): from 26 s (24 atoms, 28 k-points) to 7.0 min (24 atoms, 456 k-points) on 16 vCPUs (AMD EPYC), summing to 71 min.", "r²SCAN single point (120 atoms, 24 k-points, spin-polarised, cell with vacuum): 16 min on 32 vCPUs (AMD EPYC).", "r²SCAN single point, 3 runs (24 atoms, spin-polarised): from 33 s (16 k-points) to 71 s (20 k-points) on 4 vCPUs (AMD EPYC), summing to 2.8 min.", "r²SCAN relaxation in a fixed cell, 8 runs (spin-polarised, cell with vacuum): from 90 s (48 atoms, 6 k-points, 6 steps) to 8.3 min (96 atoms, 8 k-points, 7 steps) on 16 vCPUs (AMD EPYC), summing to 28 min.", "r²SCAN single point with band energies, 4 runs (bands at 17 k-points, spin-polarised, cell with vacuum): from 4.8 min (72 atoms, 15 k-points) to 9.3 min (96 atoms, 10 k-points) on 16 vCPUs (AMD EPYC), summing to 28 min.", "r²SCAN single point with band energies (24 atoms, 16 k-points, bands at 1 k-point, spin-polarised): 33 s on 4 vCPUs (AMD EPYC).", "HSE06 single point with band energies (24 atoms, 16 k-points, bands at 2 k-points, spin-polarised): 2.2 min on 16 vCPUs (AMD EPYC).", "HSE06 single point, unfinished (48 atoms, 6 k-points, spin-polarised, cell with vacuum): 5.0 h on 16 vCPUs (AMD EPYC).", "HSE06 single point (48 atoms, 4 k-points, spin-polarised, cell with vacuum): 79 min on 16 vCPUs (AMD EPYC).", "HSE06 single point, 2 runs (72 atoms, spin-polarised, cell with vacuum): 48 min (2 k-points) and 53 min (3 k-points) on 32 vCPUs (AMD EPYC).", "r²SCAN single point, 2 runs (72 atoms, spin-polarised, cell with vacuum): 3.9 min (4 k-points) and 26 min (36 k-points) on 16 vCPUs (AMD EPYC).", "r²SCAN single point, 2 runs (96 atoms, 30 k-points, spin-polarised, cell with vacuum): 1.9 to 2.0 h each on 32 vCPUs (AMD EPYC).", "r²SCAN single point, with its SCF unconverged (96 atoms, 30 k-points, spin-polarised, cell with vacuum): 2.0 h on 32 vCPUs (AMD EPYC).", "r²SCAN single point, out of memory (96 atoms, 30 k-points, spin-polarised, cell with vacuum): 3 s on 32 vCPUs (AMD EPYC).", "Together these used 401 vCPU-hours.", "These runs were for 10 cuts of its faces together."]}}